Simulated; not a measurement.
{"formula": "K4OsO6", "space_group": "R-3c", "property": "spin–orbit splittings at the band edges", "method": {"name": "r²SCAN with spin–orbit coupling", "program": "dft", "known_error": "In our tests on 11 semiconductors with no atom heavier than tellurium, r²SCAN's split-off energies were typically 5% under the measured ones (in Carrier and Wei, arXiv:cond-mat/0403409), while its gaps are usually too narrow, and its spin splittings have had only one test against measurement (Sakano et al., arXiv:1205.3005)."}, "notes": ["The bands, and so the gap, were made self-consistent with spin–orbit coupling, with no atom moved.", "The crystal has an inversion, which with time reversal keeps every level twofold, so no band's spins are split.", "Coordinates of k are in the reciprocal axes of the conventional cell.", "The remaining notes are on the crystal's structure and ground state.", "The gap in r²SCAN is typically 20 to 30% too narrow, by our tests.", "With spin–orbit coupling a gap in r²SCAN is usually too narrow, so it needn't be nearer the real one than the gap without."], "values": {"r²SCAN_gap_without_the_coupling_eV": 1.86, "r²SCAN_gap_with_the_coupling_eV": 1.72, "valence_top_at": "near k = (0, 0, 1.25)", "conduction_bottom_at": "Γ", "valence_spin_splitting_meV": 0, "valence_spin_splitting_coefficient_α_eV_Å": 0, "conduction_spin_splitting_meV": 0, "conduction_spin_splitting_coefficient_α_eV_Å": 0}, "structure": {"cell": {"a": 10.046, "c": 12.797}, "sites": [["K", "6a", 0, 0, 0.25], ["K", "18e", 0.3563, 0, 0.25], ["Os", "6b", 0, 0, 0], ["O", "36f", 0.0178, 0.1589, 0.4159]], "relaxed_in": "r²SCAN", "starting_structure": "a calculated one from the Alexandria database"}, "ground_state": {"method": "r²SCAN", "program": "dft", "energy_above_hull_meV_per_atom": 0, "magnetic_order": "none"}, "notes_on_the_results": {"notes": ["Without the coupling, neither edge is a threefold level that lies clear of the other bands, so no split-off energy is given."]}, "run_times": {"this_property": ["r²SCAN+SOC single point with band energies (22 atoms, 32 k-points, with a search for the band edges over many further k-points): 16 s on 16 vCPUs (Intel Xeon)."]}}